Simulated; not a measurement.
{"step": "AlH2(Me-amd)* → AlH2* + Me-amd*", "abbreviations": {"Me-amd": "N,N'-dimethylacetamidinate, C4H9N2"}, "face": "NiAl(100)", "about": "Part of a network of reactions for the thermal atomic layer deposition of NiAl on itself. The slab was cut from the crystal at rev-vdW-DF2's lattice (a = 2.881 Å), and is 8.6 Å thick, with its lowest 57% of atoms held and Al outermost. In rev-vdW-DF2 its surface energy is 26% above that of the lowest face that was tried, (110), at chemical potentials midway between those of the film's equilibria with its two neighbouring solids. In rev-vdW-DF2's tests of this slab with Cl, CO and an adatom, a finer k-mesh than the energies' moved an energy of adsorption by up to 0.02 eV (1.4%), a wider cell (where the site was the same) by 0.007 eV (0.4%), and more held layers by 0.03 eV (1.9%), where the percentages are of those energies' mean size.", "method": "Plane-wave PAW DFT in our DFT code. rev-vdW-DF2 made the structures and vibrations, from starts that learned potentials proposed, and r²SCAN+rVV10, optB88-vdW and RPBE are single points on those structures. optB88-vdW is close kin to rev-vdW-DF2, so their agreement shows little, and RPBE has no dispersion, so it binds large fragments too weakly. A star marks what is adsorbed. Each fragment is alone in its cell on a clean face, where a film that grows is crowded and rough. Energies are electronic, with no zero-point energy unless they say so. The slab is Al48Ni36, with its lowest 48 atoms held, in a cell of 1.00 nm² by 27.5 Å, with a dipole correction. Its k-mesh is 2×2 shifted for structures and 3×3 shifted for energies, which are extrapolated from a Gaussian smearing of 0.2 eV. Each energy had a search for lower electronic states. rev-vdW-DF2's also tested for a magnet, and the other methods have spin only where it found one. Wavenumbers are with the slab held still, so by the reduced mass the stretch of a bond to one of its atoms is too low, by up to about half where that atom is much the lighter. Reactants and products are each at their lowest found, and apart, from runs that aren't among those timed here. Free molecules and solids were relaxed in rev-vdW-DF2 too, in cells and meshes of their own, and each method has one cutoff for them and the slab. Atoms count as bonded within 1.22 times the sum of their covalent radii plus 0.1 Å, and hollows of different stacking aren't told apart.", "search": "The learned potential PET-MAD began 32 scans, and refined the lowest, which it also tried at 24 other places. Another learned potential climbed from 32 copies of the lowest tops. A second search began from a low pose of AlH2(Me-amd)* that DFT had relaxed. DFT tried 4 of the lowest paths, and a lower one may exist. Moves between sites and conformers are taken to be faster than the step. One calculator jumped between all these structures, which is the likely cause of any warning on its trajectory's energy.", "known_errors": ["Against 15 barriers of small molecules on Ru, Rh, Ir and NiAl, derived from measurements (three are those of functionals that match molecular beams, one of them RPBE), the mean absolute error was 0.41 eV (46% of the mean size) in rev-vdW-DF2, 0.50 (55%) in r²SCAN+rVV10, 0.35 (39%) in optB88-vdW and 0.16 (18%) in RPBE. On average rev-vdW-DF2 put the 7 from the gas 0.56 eV (77%) too low, the 5 splittings on the surface 0.29 eV (31%) too low and the 3 recombinations 0.28 eV (22%) too high. In rev-vdW-DF2, 29 differences between them of over 0.2 eV (0.87 on average) were 58% off, and 86% had the right sign. So rev-vdW-DF2 missed our pass mark (0.2 eV and 25%, with differences under 50% off and 85% right in sign). RPBE met it. Trends between faces are barely tested. No measured case had a halogen, a precursor or a large ligand, or was on Mo or a silicide.", "In all 26 whole reactions that were checked against tabulated enthalpies (of metal halides, carbonyls and RuO₄), all four methods put the way from the gaseous precursor to the film too far uphill, by a mean 1.6 to 1.9 eV a molecule (47% to 57% of the mean size). Their spread doesn't show this error, and how it's shared among the steps is unknown.", "A random 162 steps were searched again on PET-MAD alone, about three times as hard and from another seed. In rev-vdW-DF2 its top was over 0.1 eV lower (about 14% of a typical barrier) in 24, and that much higher in 11. Only 10 of the lower ones were converged saddles that lead to the products, and those were at most 0.5 eV lower.", "As a test of the program alone, VASP made r²SCAN+rVV10 single points on the same structures for 1099 steps of smaller fragments without spin. Its barriers differed from our DFT code's by a mean 0.004 eV (0.6% of their mean size), and by at most 0.03."], "outcome": "The top is a saddle that was converged on DFT's forces, with a negative curvature along its mode. DFT relaxations from its two sides gave the structures before and after it. Those could stop at 0.05 eV/Å, so either may be a shelf and no true minimum.", "top_above_the_reactants_eV": {"rev-vdW-DF2": 0.84, "r²SCAN+rVV10": 0.91, "optB88-vdW": 0.86, "RPBE": 0.57, "range": "0.34 eV, 43% of their mean size (0.07 eV without RPBE)"}, "top_above_the_free_molecule_eV": {"rev-vdW-DF2": -2.86, "r²SCAN+rVV10": -3.11, "optB88-vdW": -2.91, "RPBE": -1.44, "range": "1.67 eV, 65% of their mean size (0.25 eV without RPBE)", "signs": "agree"}, "reaction_energy_eV": {"rev-vdW-DF2": 0.18, "r²SCAN+rVV10": 0.27, "optB88-vdW": 0.16, "RPBE": -0.06, "range": "0.33 eV, 197% of their mean size (0.11 eV without RPBE)", "signs": "differ, but only by RPBE's"}, "rates": {"about": "By transition-state theory, at kT/h over the highest in free energy of the top and the two sides, with no tunnelling, diffusion or count of equivalent paths. Where two fragments meet, a constant is per site, and is to be multiplied by both coverages. The adsorbate's atoms vibrate harmonically on a rigid slab, with imaginary modes and those under 50 cm⁻¹ raised to that, which understates the entropy of what is loosely bound.", "°C": [200, 300, 400], "forward": {"rev-vdW-DF2_zero_point_change_to_the_top_eV": 0.0, "rev-vdW-DF2_prefactor_over_the_top_at_300_°C_per_s": "1.2e+14", "log10_rate_constant_per_s": {"rev-vdW-DF2": [5.1, 6.8, 7.9], "r²SCAN+rVV10": [4.4, 6.1, 7.3], "optB88-vdW": [4.9, 6.5, 7.7], "RPBE": [8.0, 9.1, 9.9], "range": [3.6, 3.0, 2.6], "range_without_RPBE": [0.7, 0.7, 0.6]}}, "backward": {"rev-vdW-DF2_zero_point_change_to_the_top_eV": 0.05, "rev-vdW-DF2_prefactor_over_the_top_at_300_°C_per_s": "1.6e+13", "log10_rate_constant_per_s": {"rev-vdW-DF2": [5.8, 7.1, 8.0], "r²SCAN+rVV10": [5.9, 7.2, 8.1], "optB88-vdW": [5.2, 6.6, 7.6], "RPBE": [6.0, 7.3, 8.2], "range": [0.8, 0.7, 0.6], "range_without_RPBE": [0.7, 0.6, 0.5]}}, "from_the_gas": {"about": "Of an ideal gas that is trapped at every collision, and then either leaves or takes this step, on 15 sites a nm².", "collisions_per_site_and_s_at_10_Pa": [7600.0, 6900.0, 6300.0], "log10_chance_per_collision": {"rev-vdW-DF2": [0.0, 0.0, 0.0], "r²SCAN+rVV10": [0.0, 0.0, 0.0], "optB88-vdW": [0.0, 0.0, 0.0], "RPBE": [0.0, 0.0, 0.0], "range": [0.0, 0.0, 0.0], "range_without_RPBE": [0.0, 0.0, 0.0]}}}, "in_rev-vdW-DF2": {"apart": {"AlH2(Me-amd)*": "Al to 3 Al; N to 1 Al; C to 1 Al; N to 2 Al; H to 1 Al", "AlH2*": "Al to 4 Al; H to 1 Al", "Me-amd*": "N to 2 Al (×2); C to 1 Al"}, "along_the_path": {"before": {"eV_against_the_top_on_the_structures_mesh": -0.06, "parting_Al1–N6_Å": 2.17, "bonded": "Al to 2 Al; N to 1 Al (×2); H to 1 Al"}, "top": {"eV_against_the_top_on_the_structures_mesh": 0.0, "parting_Al1–N6_Å": 2.71, "bonded": "Al to 2 Al; N to 1 Al (×2); H to 1 Al"}, "after": {"eV_against_the_top_on_the_structures_mesh": -0.65, "parting_Al1–N6_Å": 4.49, "bonded": "Al to 4 Al; N to 1 Al (×2); H to 1 Al"}}, "at_the_top": {"bonds_to_the_slab_Å": {"Al1–Al(s)": [2.48, 2.88], "N6–Al(s)": [1.98], "N12–Al(s)": [1.96], "H18–Al(s)": [1.74]}, "own_bonds_Å": {"C2–N6": 1.47, "N6–C7": 1.36, "C7–C8": 1.51, "C7–N12": 1.34, "N12–C13": 1.47, "Al1–H17": 1.61, "Al1–H18": 1.77}, "bader_charge_e": -1.7, "bader_charges_e": {"Al1": 0.89, "C2": 0.29, "N6": -1.39, "C7": 0.97, "C8": 0.01, "N12": -1.37, "C13": 0.31}, "work_function_eV": {"clean": 4.22, "with_it": 3.25}, "largest_move_of_a_slab_atom_Å": 0.13, "wavenumbers_cm-1": "89i 64 70 105 128 140 157 200 213 231 243 250 272 295 368 439 441 487 516 522 548 622 817 959 1001 1025 1079 1090 1104 1114 1128 1138 1339 1356 1372 1399 1405 1411 1429 1434 1437 1444 1462 1491 1775 2893 2903 2948 2948 2958 2989 2991 3028 3060", "structure_Å": "Al1 0.00 0.00 2.17; C2 3.28 0.14 2.83; H3 3.21 1.11 2.32; H4 4.35 -0.11 2.94; H5 2.82 0.25 3.83; N6 2.56 -0.86 2.02; C7 2.20 -2.02 2.63; C8 2.66 -2.28 4.04; H9 2.73 -3.36 4.23; H10 1.96 -1.85 4.78; H11 3.65 -1.84 4.22; N12 1.44 -2.91 2.00; C13 0.85 -3.98 2.81; H14 0.51 -3.62 3.79; H15 -0.04 -4.37 2.28; H16 1.54 -4.83 2.95; H17 0.07 -0.22 3.77; H18 -1.10 -1.31 1.71; Al(s) 0.40 1.06 -0.04; Al(s) -1.21 -1.41 -0.02; Al(s) 2.76 -0.65 0.06; Al(s) 1.23 -3.03 0.05"}}, "notes": ["No barrier was sought between the gas and its adsorbed state."], "run_times": ["a search for a fragment's poses with the learned potential PET-MAD (102 atoms): 825 s on 16 vCPUs (Intel Xeon).", "a search for a step's saddles with the learned potential PET-MAD, 2 runs (102 atoms): 816 to 2,178 s each on 16 vCPUs (AMD EPYC, Intel Xeon).", "rev-vdW-DF2 search for a saddle and its ends in our DFT code, with the learned potential PET-MAD choosing the steps, 3 runs (102 atoms): 266 to 1,408 s each on 16 vCPUs (AMD EPYC, Intel Xeon).", "rev-vdW-DF2 relaxation of a slab in our DFT code (84 atoms): 53 s on 16 vCPUs (Intel Xeon).", "rev-vdW-DF2 single point on a slab in our DFT code, with a search for lower electronic states, 3 runs (84 to 102 atoms): 37 to 262 s each on 16 vCPUs (AMD EPYC, Intel Xeon).", "r²SCAN+rVV10 single point on a slab in our DFT code, with a search for lower electronic states, 2 runs (84 to 102 atoms): 130 to 219 s each on 16 vCPUs (AMD EPYC, Intel Xeon).", "optB88-vdW single point on a slab in our DFT code, with a search for lower electronic states, 2 runs (84 to 102 atoms): 57 to 73 s each on 16 vCPUs (Intel Xeon).", "RPBE single point on a slab in our DFT code, with a search for lower electronic states, 2 runs (84 to 102 atoms): 44 to 73 s each on 16 vCPUs (Intel Xeon).", "searches for saddles and their ends with a learned potential, and not DFT (102 atoms): 25 s on one shared H100.", "rev-vdW-DF2 force constants of an adsorbate by finite differences in our DFT code, 3 runs (102 atoms): 521 to 1,007 s each on 16 vCPUs (AMD EPYC, Intel Xeon)."]}